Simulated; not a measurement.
{"formula": "BaZn2(BO3)2", "space_group": "P2_12_12_1", "property": "phonon spectrum", "method": {"name": "harmonic phonons by finite displacements in r²SCAN", "program": "The DFT code for the forces and phonopy 4.13 for the interpolation, with our own scripts for the force constants and sums", "known_error": "In our tests of r²SCAN on insulators without moments, the highest optical frequency at Γ, without any longitudinal shift, was typically 1.3% from the measured one (91 crystals) and the entropy at 298 K 1.2% (62), with nine in ten within about 6 and 4%, but one soft polar mode was 30% too low."}, "notes": ["The force constants are from frozen waves at 12 distinct wavevectors, on a superlattice that is at least 18 Å across.", "The LO–TO splitting is from Born charges and ε∞ found by perturbation theory with r²SCAN.", "The optical frequencies at Γ are without the shift of the longitudinal modes.", "The sums over the modes are given whether or not the crystal survives to each temperature, and leave out anharmonicity and thermal expansion.", "An instability between the calculated wavevectors could be missed, as could a weak one to a uniform strain.", "The Debye temperature is that of a Debye spectrum with the same mean frequency, and can lie far from the usual one, which rests on the sound waves.", "The dispersion's lines are in the reciprocal axes of the conventional cell, and run from Γ up to the wave that doubles the primitive cell. A point with * is interpolated, which is least sure for the lowest branches, and can make a real mode imaginary. At ζ = 0 the longitudinal modes have their shift for that direction. Only the lowest and the highest modes are listed, and … stands for the rest.", "Wavevectors q are in the reciprocal axes of the conventional cell.", "The remaining notes are on the crystal's structure and ground state.", "The gap in r²SCAN is typically 20 to 30% too narrow, by our tests."], "values": {"has_imaginary_modes": false, "highest_frequency_cm-1": 1410, "optical_frequencies_at_gamma_cm-1": [49, 58, 59, 60, 62, 65, 66, 67, 74, 76, 76, 80, 86, 91, 93, 93, 94, 95, 103, 108, 112, 114, 115, 119, 120, 126, 127, 128, 138, 139, 144, 144, 148, 153, 163, 164, 164, 166, 170, 178, 180, 189, 193, 195, 197, 204, 211, 220, 233, 253, 261, 263, 270, 283, 284, 286, 286, 321, 323, 324, 324, 335, 336, 338, 342, 356, 357, 358, 376, 397, 399, 402, 410, 442, 448, 451, 454, 468, 479, 481, 486, 581, 581, 585, 586, 606, 606, 616, 618, 626, 626, 633, 634, 667, 667, 668, 670, 728, 729, 730, 741, 761, 761, 763, 765, 926, 926, 927, 927, 942, 944, 945, 945, 1161, 1168, 1173, 1173, 1212, 1213, 1214, 1215, 1300, 1306, 1310, 1311, 1333, 1351, 1360, 1392], "highest_longitudinal_frequency_at_gamma_cm-1": 1410, "frequencies_at_zone_boundary_cm-1": {"q = (0, 0, 1/2)": [32, 32, 36, 36, 47, 47, 65, 65, 66, 66, 72, 72, 76, 76, 78, 78, 86, 86, 94, 94, 104, 104, 111, 111, 112, 112, 116, 116, 127, 127, 135, 135, 144, 144, 147, 147, 160, 160, 165, 165, 171, 171, 179, 179, 196, 196, 202, 202, 207, 207, 226, 226, 261, 261, 266, 266, 278, 278, 296, 296, 322, 322, 326, 326, 335, 335, 342, 342, 358, 358, 376, 376, 397, 397, 408, 408, 447, 447, 458, 458, 475, 475, 484, 484, 581, 581, 586, 586, 606, 606, 618, 618, 626, 626, 633, 633, 667, 667, 669, 669, 730, 730, 738, 738, 761, 761, 764, 764, 926, 926, 927, 927, 944, 944, 945, 945, 1164, 1164, 1173, 1173, 1213, 1213, 1224, 1224, 1303, 1303, 1317, 1317, 1356, 1356, 1392, 1392], "q = (0, 1/2, 1/2)": [32, 32, 40, 40, 49, 49, 52, 52, 65, 65, 71, 71, 78, 78, 83, 83, 99, 99, 100, 100, 107, 107, 111, 111, 113, 113, 115, 115, 123, 123, 125, 125, 139, 139, 143, 143, 164, 164, 169, 169, 173, 173, 183, 183, 195, 195, 197, 197, 211, 211, 228, 228, 257, 257, 270, 270, 289, 289, 289, 289, 320, 320, 327, 327, 336, 336, 341, 341, 356, 356, 369, 369, 399, 399, 409, 409, 448, 448, 453, 453, 475, 475, 486, 486, 581, 581, 585, 585, 606, 606, 618, 618, 626, 626, 634, 634, 667, 667, 669, 669, 729, 729, 742, 742, 761, 761, 765, 765, 926, 926, 927, 927, 944, 944, 945, 945, 1164, 1164, 1174, 1174, 1214, 1214, 1223, 1223, 1306, 1306, 1320, 1320, 1331, 1331, 1389, 1389], "q = (0, 1/2, 0)": [38, 38, 46, 46, 51, 51, 60, 60, 64, 64, 70, 70, 75, 75, 86, 86, 87, 87, 95, 95, 101, 101, 107, 107, 116, 116, 120, 120, 129, 129, 136, 136, 136, 136, 143, 143, 158, 158, 170, 170, 177, 177, 182, 182, 188, 188, 202, 202, 209, 209, 234, 234, 256, 256, 268, 268, 282, 282, 295, 295, 321, 321, 326, 326, 336, 336, 340, 340, 357, 357, 367, 367, 399, 399, 411, 411, 450, 450, 452, 452, 473, 473, 487, 487, 581, 581, 585, 585, 606, 606, 618, 618, 626, 626, 634, 634, 667, 667, 669, 669, 728, 728, 746, 746, 761, 761, 766, 766, 926, 926, 927, 927, 943, 943, 945, 945, 1164, 1164, 1176, 1176, 1214, 1214, 1218, 1218, 1305, 1305, 1309, 1309, 1334, 1334, 1390, 1390], "q = (1/2, 0, 0)": [45, 45, 52, 52, 60, 60, 69, 69, 76, 76, 84, 84, 87, 87, 96, 96, 101, 101, 104, 104, 112, 112, 117, 117, 123, 123, 129, 129, 139, 139, 143, 143, 148, 148, 154, 154, 155, 155, 169, 169, 174, 174, 188, 188, 189, 189, 193, 193, 204, 204, 218, 218, 259, 259, 264, 264, 277, 277, 284, 284, 330, 330, 332, 332, 340, 340, 342, 342, 363, 363, 366, 366, 399, 399, 403, 403, 441, 441, 447, 447, 471, 471, 476, 476, 584, 584, 585, 585, 617, 617, 618, 618, 629, 629, 630, 630, 653, 653, 654, 654, 729, 729, 732, 732, 759, 759, 760, 760, 930, 930, 930, 930, 942, 942, 943, 943, 1186, 1186, 1191, 1191, 1241, 1241, 1262, 1262, 1312, 1312, 1325, 1325, 1350, 1350, 1358, 1358], "q = (1/2, 0, 1/2)": [49, 49, 52, 52, 63, 63, 67, 67, 80, 80, 80, 80, 90, 90, 91, 91, 100, 100, 104, 104, 113, 113, 119, 119, 123, 123, 134, 134, 135, 135, 144, 144, 148, 148, 149, 149, 163, 163, 163, 163, 176, 176, 182, 182, 190, 190, 193, 193, 208, 208, 218, 218, 260, 260, 263, 263, 278, 278, 284, 284, 331, 331, 331, 331, 339, 339, 342, 342, 362, 362, 366, 366, 400, 400, 402, 402, 443, 443, 445, 445, 472, 472, 475, 475, 584, 584, 585, 585, 617, 617, 618, 618, 629, 629, 630, 630, 653, 653, 654, 654, 729, 729, 732, 732, 759, 759, 760, 760, 929, 929, 930, 930, 942, 942, 943, 943, 1188, 1188, 1190, 1190, 1250, 1250, 1251, 1251, 1311, 1311, 1328, 1328, 1350, 1350, 1358, 1358], "q = (1/2, 1/2, 0)": [49, 49, 54, 54, 62, 62, 67, 67, 74, 74, 78, 78, 87, 87, 93, 93, 99, 99, 103, 103, 113, 113, 116, 116, 127, 127, 129, 129, 139, 139, 142, 142, 149, 149, 155, 155, 164, 164, 167, 167, 178, 178, 179, 179, 188, 188, 195, 195, 210, 210, 216, 216, 258, 258, 265, 265, 277, 277, 282, 282, 331, 331, 332, 332, 340, 340, 341, 341, 363, 363, 366, 366, 398, 398, 404, 404, 440, 440, 448, 448, 472, 472, 476, 476, 584, 584, 585, 585, 617, 617, 618, 618, 629, 629, 630, 630, 653, 653, 654, 654, 730, 730, 731, 731, 759, 759, 760, 760, 930, 930, 930, 930, 942, 942, 942, 942, 1189, 1189, 1190, 1190, 1242, 1242, 1254, 1254, 1317, 1317, 1325, 1325, 1344, 1344, 1360, 1360], "q = (1/2, 1/2, 1/2)": [51, 51, 51, 51, 63, 63, 63, 63, 77, 77, 77, 77, 91, 91, 91, 91, 102, 102, 102, 102, 115, 115, 115, 115, 128, 128, 128, 128, 138, 138, 138, 138, 153, 153, 153, 153, 165, 165, 165, 165, 177, 177, 177, 177, 192, 192, 192, 192, 215, 215, 215, 215, 261, 261, 261, 261, 280, 280, 280, 280, 331, 331, 331, 331, 340, 340, 340, 340, 365, 365, 365, 365, 401, 401, 401, 401, 444, 444, 444, 444, 474, 474, 474, 474, 585, 585, 585, 585, 618, 618, 618, 618, 630, 630, 630, 630, 654, 654, 654, 654, 730, 730, 730, 730, 760, 760, 760, 760, 930, 930, 930, 930, 942, 942, 942, 942, 1190, 1190, 1190, 1190, 1247, 1247, 1247, 1247, 1320, 1320, 1320, 1320, 1354, 1354, 1354, 1354]}, "dispersion_cm-1": {"(ζ, 0, 0)": {"ζ = 0": [0, 0, 0, 49, 58, 59, 60, 62, 66, 67, 74, 76, 76, 80, 86, 88, 91, "…", 1311, 1333, 1351, 1387, 1392], "ζ = 1/4": [35, 39, 51, 53, 56, 62, 65, 67, 74, 77, 80, 80, 80, 87, 88, "…", 1323, 1336, 1350, 1376, 1377], "ζ = 1/2": [45, 45, 52, 52, 60, 60, 69, 69, 76, 76, 84, 84, 87, 87, 96, 96, 101, 101, 104, 104, 112, 112, 117, 117, 123, 123, 129, 129, 139, 139, "…", 1262, 1262, 1312, 1312, 1325, 1325, 1350, 1350, 1358, 1358]}, "(0, ζ, 0)": {"ζ = 0": [0, 0, 0, 49, 58, 59, 61, 62, 65, 66, 67, 74, 76, 76, 83, 86, 91, "…", 1311, 1333, 1351, 1360, 1410], "ζ = 1/4*": [20, 24, 34, 49, 53, 57, 59, 63, 66, 66, 68, 70, 73, 80, 82, "…", 1310, 1333, 1341, 1373, 1404], "ζ = 1/2": [38, 38, 46, 46, 51, 51, 60, 60, 64, 64, 70, 70, 75, 75, 86, 86, 87, 87, 95, 95, 101, 101, 107, 107, 116, 116, 120, 120, 129, 129, "…", 1218, 1218, 1305, 1305, 1309, 1309, 1334, 1334, 1390, 1390]}, "(0, 0, ζ)": {"ζ = 0": [0, 0, 0, 49, 58, 60, 61, 62, 65, 66, 67, 74, 76, 76, 80, 86, 92, "…", 1310, 1333, 1343, 1360, 1392, 1392], "ζ = 1/4*": [16, 19, 33, 43, 52, 55, 57, 63, 66, 67, 69, 74, 76, 78, 78, "…", 1311, 1326, 1350, 1359, 1392, 1392], "ζ = 1/2": [32, 32, 36, 36, 47, 47, 65, 65, 66, 66, 73, 73, 76, 76, 78, 78, 86, 86, 94, 94, 104, 104, 111, 111, 112, 112, 116, 116, 127, 127, "…", 1224, 1224, 1303, 1303, 1317, 1317, 1356, 1356, 1392, 1392]}}, "density_of_states": {"bin_width_cm-1": 100, "percent_of_modes": [14, 22, 9, 11, 8, 3, 9, 6, 0, 6, 0, 3, 3, 6, 0]}, "mean_frequency_cm-1": 469, "mean_frequency_by_element_cm-1": {"Ba": 90, "Zn": 189, "B": 893, "O": 484}, "debye_temperature_of_the_mean_frequency_K": 900, "widest_gap_cm-1": 216, "branch_groups": [{"branches": 52, "range_cm-1": [0, 234], "kinetic_energy_percent": {"O": 39, "Zn": 34, "Ba": 23}}, {"branches": 8, "range_cm-1": [253, 303], "kinetic_energy_percent": {"O": 66, "Zn": 28}}, {"branches": 12, "range_cm-1": [320, 386], "kinetic_energy_percent": {"O": 69, "Zn": 20, "B": 11}}, {"branches": 4, "range_cm-1": [397, 412], "kinetic_energy_percent": {"O": 73, "Zn": 16, "B": 10}}, {"branches": 8, "range_cm-1": [440, 488], "kinetic_energy_percent": {"O": 80, "Zn": 11}}, {"branches": 4, "range_cm-1": [581, 587], "kinetic_energy_percent": {"O": 86, "B": 12}}, {"branches": 4, "range_cm-1": [606, 619], "kinetic_energy_percent": {"O": 90}}, {"branches": 4, "range_cm-1": [626, 635], "kinetic_energy_percent": {"O": 90}}, {"branches": 4, "range_cm-1": [653, 670], "kinetic_energy_percent": {"O": 85, "B": 13}}, {"branches": 4, "range_cm-1": [728, 752], "kinetic_energy_percent": {"B": 71, "O": 29}}, {"branches": 4, "range_cm-1": [759, 766], "kinetic_energy_percent": {"B": 71, "O": 29}}, {"branches": 4, "range_cm-1": [926, 930], "kinetic_energy_percent": {"O": 97}}, {"branches": 4, "range_cm-1": [942, 945], "kinetic_energy_percent": {"O": 98}}, {"branches": 4, "range_cm-1": [1161, 1192], "kinetic_energy_percent": {"B": 71, "O": 29}}, {"branches": 4, "range_cm-1": [1212, 1288], "kinetic_energy_percent": {"B": 72, "O": 28}}, {"branches": 8, "range_cm-1": [1300, 1410], "kinetic_energy_percent": {"B": 73, "O": 27}}], "zero_point_energy_meV_per_atom": 87.2, "vibrational_free_energy_meV_per_atom": {"50 K": 87, "100 K": 85, "200 K": 74, "298 K": 56, "600 K": -31, "1000 K": -197}, "vibrational_entropy_J_per_K_mol_atoms": {"50 K": 2.3, "100 K": 6.6, "200 K": 14.3, "298 K": 20.4, "600 K": 33.9, "1000 K": 45.5}, "isochoric_heat_capacity_J_per_K_mol_atoms": {"50 K": 4.2, "100 K": 8.5, "200 K": 13.7, "298 K": 16.8, "600 K": 21.6, "1000 K": 23.5}, "isochoric_specific_heat_at_298_K_J_per_g_K": 0.48, "mean_on_site_force_constant_N_per_m": {"Ba": 84, "Zn": 199, "B": 613, "O": 321}, "rms_displacement_along_one_axis_at_298_K_Å": {"Ba": 0.109, "Zn": 0.1, "B": 0.095, "O": 0.12}, "rms_displacement_along_one_axis_at_0_K_Å": {"Ba": 0.041, "Zn": 0.045, "B": 0.055, "O": 0.063}, "rms_displacement_by_axis_at_298_K_Å": {"Ba": {"a": 0.113, "b": 0.112, "c": 0.101}, "Zn": {"a": 0.093, "b": 0.109, "c": 0.098}, "B": {"a": 0.089, "b": 0.103, "c": 0.092}, "O": {"a": 0.107, "b": 0.138, "c": 0.111}}}, "structure": {"cell": {"a": 4.922, "b": 9.307, "c": 12.131}, "sites": [["Ba", "4a", 0.0306, 0.1047, 0.271], ["Zn", "4a", 0.0473, 0.1302, 0.6052], ["Zn", "4a", 0.0497, 0.3417, 0.0314], ["B", "4a", 0.0303, 0.166, 0.8337], ["B", "4a", 0.0598, 0.4105, 0.5067], ["O", "4a", 0.0372, 0.8342, 0.9054], ["O", "4a", 0.0867, 0.9386, 0.0861], ["O", "4a", 0.0997, 0.5932, 0.748], ["O", "4a", 0.1219, 0.7495, 0.5926], ["O", "4a", 0.1692, 0.5394, 0.0128], ["O", "4a", 0.1922, 0.8335, 0.3425]], "relaxed_in": "r²SCAN", "starting_structure": "a measured one from the Crystallography Open Database"}, "ground_state": {"method": "r²SCAN", "program": "dft", "energy_above_hull_meV_per_atom": 5, "magnetic_order": "none"}, "notes_on_the_results": {"notes": ["The zone's boundary is listed only where a wave doubles the cell. The softest mode there has 38% of its kinetic energy on Ba, 30% on Zn and 26% on O. O moves furthest."]}, "run_times": {"this_property": ["r²SCAN single point (44 atoms, 32 k-points): 69 s on 4 vCPUs (AMD EPYC).", "r²SCAN single point, 429 runs: from 12 s (44 atoms, 32 k-points) to 3.4 min (176 atoms, 2×2×2 k-mesh) on 16 vCPUs, summing to 6.8 h.", "r²SCAN DFPT permittivity and Born charges with their ground state (44 atoms, 16 k-points, further k-points of its own for the field's response): 36 s on 16 vCPUs (AMD EPYC).", "phonopy, phonon spectrum and thermal properties from given force constants (44 atoms): 12 s on 4 vCPUs (Intel Xeon).", "phonopy, phonon density of states from given force constants (44 atoms): 4 s on 4 vCPUs (Intel Xeon).", "phonopy, phonon dispersion from given force constants (44 atoms): 4 s on 4 vCPUs (Intel Xeon).", "Together these used 109 vCPU-hours."]}}